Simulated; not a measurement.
{"formula": "Cs2CaMnI6", "space_group": "P-3m1", "property": "altermagnetism and spin splitting", "method": {"name": "r²SCAN+U+rVV10 (U = 1.7 eV on Mn)", "program": "dft", "known_error": "Its classing of a given order agreed with a second analysis for all 137 antiferromagnets in our tests, so it is as sure as the calculated order and structure."}, "notes": ["These values belong to the calculated collinear order, which may well not be the real one, and another order would have others.", "The values leave out spin–orbit coupling.", "The remaining notes are on the crystal's structure and ground state.", "In our tests on five chlorides and bromides, the gap in r²SCAN with a U was up to 1.5 eV too narrow.", "With spin–orbit coupling a gap in r²SCAN+U+rVV10 is usually too narrow, so it needn't be nearer the real one than the gap without.", "r²SCAN+U+rVV10 can choose the wrong magnetic order, or give one to a crystal that really has none."], "caution": "The crystal's structure or ground state is in some doubt; see the notes after the results.", "values": {"is_altermagnet": false, "largest_spin_moment_within_a_sphere_μB": 4.63}, "structure": {"cell": {"a": 8.252, "c": 7.152}, "sites": [["Cs", "2d", "1/3", "2/3", 0.255], ["Ca", "1a", 0, 0, 0], ["Mn", "1b", 0, 0, 0.5], ["I", "6i", 0.1686, 0.8314, 0.7343]], "relaxed_in": "r²SCAN+U+rVV10 (U = 1.7 eV on Mn)", "starting_structure": "a calculated one from the Alexandria database"}, "ground_state": {"method": "r²SCAN+U+rVV10", "program": "dft", "energy_above_hull_meV_per_atom": 13, "magnetic_order": "antiferromagnetic"}, "notes_on_the_results": {"notes": ["In the calculated order, spins are opposed in all of the Mn–Mn pairs at 7.15 Å and in 2/3 at 8.25 Å. The real crystal's pattern can be another.", "It isn't an altermagnet, since a translation takes one spin's atoms to the other's, which makes the two spins' bands the same at every k-point. None of the orders that were searched is one.", "The remaining notes are on the crystal's structure and ground state.", "The spins lie 7.2 Å or more apart and hardly couple, so they would be paramagnetic at all but the lowest temperatures.", "The ground state's band edges weren't searched for again with spin–orbit coupling, so its gap with that may be too wide."]}}